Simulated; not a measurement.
{"formula": "Na2PtH4", "space_group": "I4/mmm", "property": "Seebeck coefficient against doping and temperature", "of": {"carriers": "holes"}, "method": {"name": "Boltzmann equation at a constant relaxation time, on HSE06's bands with spin–orbit coupling, as our own script fitted them to its levels and r²SCAN's", "program": "The DFT code and BoltzTraP2 26.3.1", "known_error": "In our only tests with gaps over 1 eV in r²SCAN, on three oxides and TiCoSb, whose gaps reach 2.2 eV, it fell short of all 14 measured coefficients, typically by a third."}, "notes": ["BoltzTraP2 interpolated the bands from 104 k-points that symmetry leaves distinct, and misses further points near the edges by about 1 meV.", "Each mass is that of one parabolic band with as many holes and the same conductivity or Seebeck coefficient.", "The values without an axis are for grains of all orientations side by side.", "While one sign of carrier conducts, the coefficient depends on how the relaxation time changes with energy, and not on its length. The second set of values has scattering in proportion to the density of states, which in doped crystals missed measurements by more, nearly always falling short, and sometimes had the wrong sign.", "Doping only moves the Fermi level in the static crystal's bands, which is crude at 10²¹ per cm³. Phonon drag and polarons are left out, and whether the crystal can be so doped or so heated isn't calculated.", "The remaining notes are on the crystal's structure and ground state.", "The gap in r²SCAN is typically 20 to 30% too narrow, by our tests.", "With spin–orbit coupling a gap in r²SCAN is usually too narrow, so it needn't be nearer the real one than the gap without."], "caution": "Some of these results are doubtful; see the notes after them.", "structure": {"cell": {"a": 5.209, "c": 6.627}, "sites": [["Na", "4d", 0, 0.5, 0.25], ["Pt", "2a", 0, 0, 0], ["H", "8h", 0.2231, 0.2231, 0]], "relaxed_in": "r²SCAN", "starting_structure": "a measured one, of the deuterated compound, from the Crystallography Open Database"}, "values": {"net_doping_per_cm3": [1e+18, 1e+19, 1e+20, 1e+21], "seebeck_coefficient_microvolt_per_K": {"300 K": [713, 515, 317, 125], "600 K": [777, 578, 380, 184], "900 K": [809, 611, 413, 214]}, "seebeck_coefficient_with_scattering_by_density_of_states_microvolt_per_K": {"300 K": [692, 493, 295, 96], "600 K": [745, 546, 348, 148], "900 K": [783, 585, 387, 189]}, "seebeck_coefficient_by_axis_microvolt_per_K": {"a": {"300 K": [742, 544, 346, 152], "600 K": [809, 611, 413, 216], "900 K": [840, 642, 443, 245]}, "c": {"300 K": [706, 508, 310, 117], "600 K": [766, 567, 369, 172], "900 K": [797, 598, 400, 200]}}, "conductivity_over_relaxation_time_1e18_per_ohm_m_s": {"300 K": [0.0092, 0.092, 0.92, 8.4], "600 K": [0.0069, 0.069, 0.68, 6.2], "900 K": [0.0049, 0.048, 0.48, 4.4]}, "conductivity_over_relaxation_time_by_axis_1e18_per_ohm_m_s": {"a": {"300 K": [0.0027, 0.027, 0.27, 2.9], "600 K": [0.0026, 0.026, 0.26, 2.5], "900 K": [0.0021, 0.021, 0.21, 2.0]}, "c": {"300 K": [0.022, 0.22, 2.2, 19], "600 K": [0.015, 0.15, 1.5, 13], "900 K": [0.01, 0.1, 1.0, 9.2]}}, "fermi_level_below_the_valence_band_top_eV": {"300 K": [-0.16, -0.1, -0.04, 0.04], "600 K": [-0.37, -0.26, -0.13, 0.0], "900 K": [-0.61, -0.43, -0.25, -0.06]}, "conductivity_mass_in_electron_masses": {"300 K": [3.0, 3.1, 3.1, 3.3], "600 K": [4.1, 4.1, 4.1, 4.6], "900 K": [5.8, 5.8, 5.9, 6.4]}, "seebeck_mass_in_electron_masses": {"300 K": [5.5, 5.5, 5.4, 4.7], "600 K": [4.5, 4.5, 4.5, 4.2], "900 K": [3.8, 3.8, 3.8, 3.6]}, "highest_power_factor_over_relaxation_time_1e10_W_per_m_K2_s": {"300 K": 14, "600 K": 21, "900 K": 20}, "doping_at_that_power_factor_per_cm3": {"300 K": 5e+20, "600 K": 1e+21, "900 K": 1e+21}, "seebeck_coefficient_at_that_power_factor_microvolt_per_K": {"300 K": 174, "600 K": 187, "900 K": 214}, "gap_of_these_bands_eV": 2.95}, "ground_state": {"method": "r²SCAN", "program": "dft", "energy_above_hull_meV_per_atom": 0, "magnetic_order": "none"}, "notes_on_the_results": {"notes": ["The bands are r²SCAN's, corrected by a fit to HSE06's own levels at 60 k-points. Near the edges the fit misses a point that is left out of it by about 3 meV, on average.", "The bands have a gap of 2.95 eV, against a gap of 2.28 eV in r²SCAN with spin–orbit coupling.", "Within 0.3 eV of their top, the valence bands have maxima at the zone-boundary point k = (0, 0, 1) (one valley). Here k is in the reciprocal axes of the conventional cell. Valleys with a barrier of under 15 meV between them count as one.", "The highest power factor is sought among the dopings of 10¹⁷ to 10²¹ per cm³ that give the coefficient the carriers' own sign, and leave the Fermi level within 0.5 eV of the gap. At 900 K it is still rising at one of those limits."]}, "run_times": {"this_property": ["r²SCAN+SOC single point with band energies, 2 runs (7 atoms, 5×5×5 k-mesh): 6 s (bands at 61 k-points) and 11 s (bands at 50 k-points) on 16 vCPUs.", "r²SCAN+SOC single point with band energies, 3 runs (7 atoms, 5×5×5 k-mesh): from 6 s (bands at 4 k-points) to 7 s (bands at 12 k-points) on 4 vCPUs (Intel Xeon), summing to 20 s.", "Gaussian-process model of a hybrid's correction to the bands, 3 runs: 1 to 2 s each on 4 vCPUs (AMD EPYC), summing to 4 s.", "HSE06+SOC single point with band energies, 2 runs (7 atoms, 75 k-points, light settings): 18 s (bands at 28 k-points) and 22 s (bands at 20 k-points) on 16 vCPUs (AMD EPYC).", "BoltzTraP2, band interpolation and Boltzmann transport (7 atoms, 5 bands, 104 irreducible k-points): 5 s on 4 vCPUs (AMD EPYC).", "BoltzTraP2, band interpolation and search for valleys (7 atoms, 5 bands, 104 irreducible k-points): 3 s on 4 vCPUs (AMD EPYC).", "Together these used 17 vCPU-minutes."]}}